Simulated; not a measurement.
{"formula": "Fe2NiAl", "space_group": "P4/mmm", "property": "magnetic ground state among collinear orders", "method": {"name": "r²SCAN", "program": "dft", "known_error": "On metals of V to Ni other than oxides and halides in our tests, it told rightly whether a magnet has a net moment or is an antiferromagnet in 82 of 96, made strong magnets' net moments 14% too large on average, and gave moments to 13 of 22 that have no magnetic order. Its competing phases and elements may have used any of our builds. Put on one zero, their energies agreed within 0.13 meV per atom in nine of ten, but about one magnetic run in fifty ended in another state."}, "notes": ["The moments are spins alone, and a site's is that within a sphere whose radius is about 0.4 of its atom's shortest bond.", "Moments that are too large can reverse the polarisation's sign, as they do in iron.", "r²SCAN puts the magnetic metals Cr, Fe and Co too low in energy beside many of their compounds, so one that has been made can seem unstable, most of all where that element is among its competing phases.", "In our tests r²SCAN made most magnetic metals' net moments too large, a few by over half. A weak moment can be several times too large, and even a large one may not be real."], "caution": "Some of these results are doubtful; see the notes after them.", "structure": {"cell": {"a": 3.509, "c": 3.84}, "sites": [["Fe", "2e", 0, 0.5, 0.5], ["Ni", "1a", 0, 0, 0], ["Al", "1c", 0.5, 0.5, 0]], "relaxed_in": "r²SCAN", "starting_structure": "a calculated one from the Alexandria database"}, "values": {"magnetic_order": "ferromagnetic", "kind_of_order_is_decided_in_this_method": true, "net_moment_μB_per_formula_unit": 5.33, "magnetisation_T": 1.31, "site_moments_μB": {"Fe": 2.7, "Ni": 0.34, "Al": -0.11}, "spin_polarisation_at_fermi_level_percent": -52, "list_of_orders": [{"order": "parallel spins", "energy_meV_per_magnetic_atom": 0}, {"order": "spins opposed in none of the Fe–Fe pairs at 2.48 Å, none at 3.51 Å and half at 3.84 Å", "energy_meV_per_magnetic_atom": 29}, {"order": "spins opposed in none of the Fe–Fe pairs at 2.48 Å, none at 3.51 Å and all at 3.84 Å", "energy_meV_per_magnetic_atom": 57}, {"order": "spins opposed in half of the Fe–Fe pairs at 2.48 Å, half at 3.51 Å and none at 3.84 Å", "energy_meV_per_magnetic_atom": 239}, {"order": "spins opposed in all of the Fe–Fe pairs at 2.48 Å, none at 3.51 Å and all at 3.84 Å", "energy_meV_per_magnetic_atom": 487}]}, "measured": ["Measured on Fe2NiAl (inverse Heusler, Hg2CuTi type, F-43m): saturation moment per atom 1.115 μB (SQUID magnetometry)."], "ground_state": {"method": "r²SCAN", "program": "dft", "energy_above_hull_meV_per_atom": 82}, "notes_on_the_results": {"notes": ["By their coarse meshes of k-points, the list's energies can be several meV off.", "The polarisation is averaged over about 0.1 eV, and is negative since it favours the minority spin.", "Another structure of this formula, one from OQMD in space group F-43m, lies 33 meV per atom below the crystal.", "This is the lowest state found from 12 collinear starts. The list's distances and energies, per Fe, are from rougher runs with fewer k-points, on the structure relaxed from parallel spins. With the two compared states relaxed and with the full k-points, the best other state of short period (spins opposed in none of the pairs at 2.48 Å, none at 3.51 Å and all at 3.84 Å) lies 56 meV per Fe higher. An order that turns over less often, as with two layers up and two down, or unevenly, as with one spin in four, lies closer to parallel spins, at +29 meV per Fe with the full k-points, but isn't counted as the best other state. The list leaves out further states, from +252 up."]}}